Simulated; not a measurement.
{"material": "amorphous Ta₃₉Zr₃₈Hf₂₃ oxide", "nominal_atomic_percent": {"Hf": 7.2, "O": 68.7, "Ta": 12.21, "Zr": 11.89}, "how_its_cells_were_made": "The learned potential PET-MAD-S 1.6 cooled 6 melts of about 98 atoms (starting temperature 4000 to 4500 K) at 89 to 98 K/ps, with its pressure corrected to DFT's, to 45% of their starting temperature, and then to 300 K in a few ps. VASP, in r²SCAN+rVV10 without spin, then relaxed each glass's atoms and volume at 0 K. Springs kept the hot anions from pairing. So fast a quench leaves more disorder than a real glass has, and the composition may really crystallise or unmix.", "cells": 6, "density": {"method": "The volume that VASP's r²SCAN+rVV10 gave after the learned potential's quench.", "known_error": "It was 4% from the measured density (root mean square) in 45 oxide glasses and dense films.", "g_per_cm3": 7.32}, "thermal_conductivity": {"method": "Calculated by the harmonic theory of Allen and Feldman, in r²SCAN+rVV10 without spin, by our plane-wave PAW DFT code. That relaxed each cell's atoms again at its volume, to 0.003 eV/Å, and found its force constants by perturbation theory, at 500 eV and Γ. They were interpolated to 4×4×4 wavevectors, with the long-ranged forces of the Born charges. A mode's diffusivity sums its couplings to the others by the heat flux, and we gave that sum's delta function a Gaussian's standard deviation of 1.1 to 1.2 meV, which is four spacings of the lower half of the modes. The modes have Bose–Einstein statistics, and the structure is frozen at every temperature. Anharmonicity, the long free paths of sound waves, any electrons' heat and a film's interfaces are left out.", "known_error": "It usually reads low, and it failed its check on films. For about 55 bulk oxide glasses at room temperature, it gave a median 0.8 of the measured value, and 0.65 to 1.1 for eight in ten. About a quarter of those were measured as diffusivities, which we multiplied by our own heat capacities. For 19 oxide and nitride films the median was 0.8 too, but that range was 0.5 to 1.6, and it predicted the changes between one laboratory's films no better than assuming none. In–Zn and In–Ga–Zn oxides read 0.45 to 0.75, and no oxide of Hf or Zr could be checked. Other temperatures are nearly unchecked, and the cold values can be much lower still, as Si₃N₄'s was at 100 K.", "numerical_tests": "In tests on three to fourteen oxide cells each, other k-points, a higher cutoff or HSE06 moved the value at 300 K by under 2%. Twice the atoms moved Al₂O₃'s by 2%, and SiO₂'s by −1 ± 8%. VASP's force constants, with our own sum, agreed within 3% in two cells.", "cautions": ["Some of these results are doubtful; see the notes after them."], "at_300_k_w_per_m_k": 0.837, "its_standard_error_over_the_cells": 0.02, "by_cell_at_300_k_w_per_m_k": {"1": 0.861, "2": 0.793, "3": 0.868, "4": 0.883, "5": 0.778, "6": 0.839}, "thermal_diffusivity_at_300_k_mm2_per_s": 0.347, "by_temperature_w_per_m_k": {"100 K": 0.412, "150 K": 0.569, "200 K": 0.687, "250 K": 0.774, "300 K": 0.837, "400 K": 0.918, "500 K": 0.964, "600 K": 0.992}, "notes_on_the_results": {"cautions": ["In cells 3 and 4, some interpolated modes away from Γ are imaginary, and are left out."]}}, "minimum_thermal_conductivity": {"method": "Cahill and Pohl's formula, for comparison, with the speeds of sound from Voigt's averages of VASP's r²SCAN+rVV10 elastic constants. For those a learned potential proposed how the ions follow a strain.", "known_error": "For about 75 oxides and nitrides, the value at 300 K was a median 1.0 times the measured one, and 0.7 to 1.6 for eight in ten. Such cells' Young's moduli average about a fifth under the measured ones, so the speeds are probably a tenth low.", "longitudinal_and_transverse_speeds_km_per_s": [4.75, 2.45], "at_300_k_w_per_m_k": 0.89, "at_high_temperature_w_per_m_k": 0.98}, "thermodynamics": {"method": "Our harmonic sums over the same r²SCAN+rVV10 modes of our DFT code, at constant volume.", "known_error": "They weren't checked against measurements. They leave out anharmonicity, expansion, the glass transition and the configurational entropy.", "heat_capacity_j_per_g_k": {"100 K": 0.136, "150 K": 0.205, "200 K": 0.259, "250 K": 0.299, "300 K": 0.329, "400 K": 0.368, "500 K": 0.39, "600 K": 0.404}, "vibrational_entropy_at_300_k_j_per_k_and_mole_of_atoms": 19.8, "zero_point_energy_mev_per_atom": 69.7}, "vibrations": {"method": "Our sums over the same harmonic r²SCAN+rVV10 modes and Allen–Feldman diffusivities of our DFT code, with the cells pooled. A participation ratio is 1 where all atoms share a mode's energy equally.", "known_error": "They weren't checked against measurements. In four cells of various glasses, VASP's wavenumbers agreed within about 5 cm⁻¹ (root mean square). So small a cell describes the lowest band poorly, and overstates a localised mode's participation ratio.", "columns": ["per cent of the modes", "their mean diffusivity in mm²/s", "per cent of the conductivity at 300 K", "their mean participation ratio at Γ", "per cent of the infrared intensity at Γ, by the Born charges of every cell"], "by_wavenumber_per_cm": {"0 to 50": [1.9, 0.846, 6.1, 0.19, 0.1], "50 to 100": [7.5, 0.514, 14.6, 0.24, 0.6], "100 to 150": [8.9, 0.408, 13.6, 0.29, 1.4], "150 to 200": [9.0, 0.35, 11.5, 0.37, 3.2], "200 to 250": [8.8, 0.316, 9.7, 0.39, 6.0], "250 to 300": [8.1, 0.294, 8.0, 0.39, 9.2], "300 to 350": [7.0, 0.288, 6.3, 0.38, 11.4], "350 to 400": [7.0, 0.288, 5.9, 0.36, 10.4], "400 to 450": [7.0, 0.277, 5.4, 0.35, 11.6], "450 to 500": [6.4, 0.272, 4.4, 0.31, 7.9], "500 to 550": [5.5, 0.281, 3.6, 0.27, 10.0], "550 to 600": [4.8, 0.29, 2.9, 0.25, 6.8], "600 to 650": [4.5, 0.293, 2.5, 0.25, 6.5], "650 to 700": [3.6, 0.311, 1.9, 0.24, 5.3], "700 to 750": [2.4, 0.336, 1.2, 0.24, 2.3], "750 to 800": [2.6, 0.331, 1.2, 0.23, 2.3], "800 to 850": [2.0, 0.279, 0.7, 0.19, 1.9], "850 to 900": [1.9, 0.158, 0.3, 0.11, 1.5], "900 to 950": [1.0, 0.104, 0.1, 0.07, 1.1], "950 to 1000": [0.3, 0.066, 0.0, 0.03, 0.3]}}, "dielectric_response": {"method": "Perturbation theory in r²SCAN+rVV10 by our DFT code, on a shifted 2×2×2 mesh, with the ions' part from the harmonic modes at Γ. One soft mode can dominate that part in a cell, so these are medians over every cell.", "known_error": "These weren't themselves checked against measurements. In 356 oxide cells both constants were a median 2% above those of a method in VASP, whose static constant erred by about 25% against measured oxides. That one was 1.6 to 1.8 times too high for five of nine films with much La or Zr, and only 0.4 to 0.6 of the four highest measured constants, those of Nb₂O₅, SrTa₂O₆, LaLuO₃ and a bismuth borate.", "electronic_dielectric_constant": 4.55, "static_dielectric_constant": 22.0, "mean_born_charges_e": {"Hf": 5.22, "O": -2.53, "Ta": 6.04, "Zr": 5.27}}, "run_times": ["r²SCAN+rVV10 relaxation, perturbation theory with a field and Allen–Feldman sums in our DFT code, 6 runs (96 to 99 atoms): 552 to 703 s each on 16 vCPUs (AMD EPYC)."]}